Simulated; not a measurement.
{"formula": "MgZnMn4S8", "space_group": "C2/m", "property": "altermagnetism and spin splitting", "method": {"name": "r²SCAN", "program": "dft", "known_error": "Its classing of a given order agreed with a second analysis for all 137 antiferromagnets in our tests, so it is as sure as the calculated order and structure."}, "notes": ["The remaining notes are on the crystal's structure and ground state.", "r²SCAN can give a metal moments that are too large, or that the real one lacks, and can choose the wrong order."], "caution": "The crystal's structure or ground state is in some doubt; see the notes after the results.", "values": {"is_altermagnet": false, "largest_spin_moment_within_a_sphere_μB": 4.25}, "structure": {"cell": {"a": 12.511, "b": 7.041, "c": 7.297, "beta": 126.1}, "sites": [["Mg", "2a", 0, 0, 0], ["Zn", "2c", 0, 0, 0.5], ["Mn", "2b", 0, 0.5, 0], ["Mn", "2d", 0, 0.5, 0.5], ["Mn", "4e", 0.25, 0.25, 0], ["S", "4i", 0.2476, 0, 0.7771], ["S", "4i", 0.2512, 0, 0.222], ["S", "8j", 0.0151, 0.2498, 0.7639]], "relaxed_in": "r²SCAN", "starting_structure": "a calculated one from the Materials Project"}, "ground_state": {"method": "r²SCAN", "program": "dft", "energy_above_hull_meV_per_atom": 80, "magnetic_order": "antiferromagnetic"}, "notes_on_the_results": {"notes": ["In the calculated order, spins are parallel out to 3.52 Å, and opposed in half of the Mn2–Mn3 pairs at 3.57 Å and in half of the Mn1–Mn3 pairs at 3.59 Å. An element's sites are numbered as they come in the structure. The real crystal's pattern can be another.", "It isn't an altermagnet, since a translation takes one spin's atoms to the other's, which makes the two spins' bands the same at every k-point. None of the orders that were searched is one.", "The remaining notes are on the crystal's structure and ground state.", "Another structure of this formula, one from the Materials Project in space group I-4m2, lies 38 meV per atom below the crystal.", "In its magnetic order, a distortion shifts atoms by up to 0.09 Å, which is averaged out in the structure that is given.", "The ground state's bands, in r²SCAN, touch or overlap only slightly, and that functional can close a real gap."]}}